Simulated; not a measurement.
{"formula": "Ta2NiTe7", "space_group": "C2/m", "property": "orbital make-up of the electronic states", "method": {"name": "r²SCAN+rVV10, with Löwdin's projections of the states", "program": "our DFT code", "known_error": "In our tests on 61 crystals, our DFT code and VASP agreed within 0.05 eV on a centre and 1 point on a share nine times in ten, but another choice of orbitals often changes a share by 10 to 60% of itself, and typically moves a centre by 0.1 eV, or by 0.3 for an early metal's d and 0.7 for a metal's p."}, "notes": ["Our DFT code projects the states on free atoms' orbitals, made orthogonal by Löwdin's method, and our own script averages over energy, so counts and shares are approximate.", "A shell's centre is the mean energy of the middle 80% of its filled states, over all its element's atoms, and its marks are the means around their 10% and 90% points. Its count includes its share of the bonds, so a formally empty shell has one too.", "Energies are from the Fermi level, and states are counted down to −12 eV, or −17 for Ta 5d, Te 5s and Te 5p. A shell may have gaps between its marks, so its centre is a mean and needn't be a level. Weight in a distant band can pull a mark far out, and the centre too.", "Densities of states are of both spins, and are converged to about 5%, except beside narrow peaks and in dips. Those at the Fermi level are averaged over about 0.1 eV, so beside a steep edge they take in its tail.", "The rest of the states lies in shells that aren't named, such as most elements' outer s, or in no orbital, as between the atoms. Most metals' empty p shells aren't projected on, so their neighbours' counts and shares take in part of that weight.", "These states are calculated without spin–orbit coupling, which would split Ta 5d and Te 5p."], "structure": {"cell": {"a": 15.469, "b": 3.709, "c": 20.006, "beta": 110.09}, "sites": [["Ni", "4i", 0.1908, 0, 0.2027], ["Ta", "4i", 0.2698, 0, 0.9061], ["Ta", "4i", 0.3506, 0, 0.6045], ["Te", "4i", 0.0197, 0, 0.4147], ["Te", "4i", 0.0656, 0, 0.2873], ["Te", "4i", 0.1423, 0, 0.9845], ["Te", "4i", 0.2454, 0, 0.7029], ["Te", "4i", 0.2976, 0, 0.447], ["Te", "4i", 0.3463, 0, 0.1803], ["Te", "4i", 0.4191, 0, 0.8683]], "relaxed_in": "r²SCAN+rVV10", "starting_structure": "a calculated one from the Open Quantum Materials Database"}, "values": {"filled_shells": {"Ni 3d": {"electrons_per_atom": 8.8, "centre_eV": -2.49, "lower_mark_eV": -3.9, "upper_mark_eV": -1.4}, "Ta 5d": {"electrons_per_atom": 4.1, "centre_eV": -3.02, "lower_mark_eV": null, "upper_mark_eV": -0.9}, "Te 5s": {"electrons_per_atom": 1.8, "centre_eV": -11.66, "lower_mark_eV": -13.1, "upper_mark_eV": -7.3}, "Te 5p": {"electrons_per_atom": 4.2, "centre_eV": -3.41, "lower_mark_eV": -5.8, "upper_mark_eV": -1.2}}, "states_at_the_fermi_level_per_eV_per_atom": 0.14, "mean_states_per_eV_per_atom_in_ranges_from_the_fermi_level": {"−1.5 to 0 eV": 0.49, "−0.3 to 0 eV": 0.19, "0 to 0.3 eV": 0.21, "0 to 1.5 eV": 0.57}, "shares_at_the_fermi_level_percent": {"Te 5p": 57, "Ta 5d": 32, "Ni 3d": 5, "Te 5s": 2, "the rest": 4}, "states_at_the_fermi_level_per_eV_per_atom_of_its_element": {"Ni 3d": 0.071, "Ta 5d": 0.23, "Te 5s": 0.003, "Te 5p": 0.12}}, "ground_state": {"method": "r²SCAN+rVV10", "program": "our DFT code", "energy_above_hull_meV_per_atom": 20, "magnetic_order": "none"}, "notes_on_the_results": {"notes": ["Part of Ta 5d lies far down, among the s bands, which pull its lower mark down to −8.0 eV, so that isn't given as a value.", "Within 1.5 eV of the Fermi level the density of states, per eV and atom and averaged over about 0.1 eV, is highest (0.92) at the lower end of that range. Within 1.5 eV of the Fermi level it is lowest (0.13) at +0.10 eV."]}, "run_times": {"this_property": ["Our DFT code, r²SCAN+rVV10 single point with density of states (20 atoms, 10×10×10 k-mesh, 18×18×18 k-mesh for the density of states): 24 min on 16 vCPUs (Intel Xeon)."]}}